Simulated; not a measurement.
{"formula": "Zr6CuBi2", "space_group": "P-62m", "property": "phonon spectrum", "method": {"name": "harmonic phonons by finite displacements in r²SCAN", "program": "The DFT code for the forces and phonopy 4.13 for the interpolation, with our own scripts for the force constants and sums", "known_error": "In our tests on crystals that r²SCAN makes metals without moments, the entropy at 298 K was typically 2% from the measured one and at worst 13% too low (13 crystals), the highest optical frequency at Γ, without any longitudinal shift, typically 4% and at worst 14% (14), and the zone's boundary wasn't tested."}, "notes": ["The force constants are from frozen waves at 6 distinct wavevectors, on a superlattice that is at least 15 Å across.", "The electrons are smeared by 0.15 eV, which weakens any anomaly that comes from the Fermi surface.", "The sums over the modes are given whether or not the crystal survives to each temperature, and leave out anharmonicity, thermal expansion and the electrons' part.", "The k-points can move a metal's low modes far: in our tests a denser mesh raised one by half in one metal, and made a large imaginary one real in another.", "An instability that the Fermi surface causes between the calculated wavevectors could be missed, as could a weak one to a uniform strain.", "The Debye temperature is that of a Debye spectrum with the same mean frequency, and can lie far from the usual one, which rests on the sound waves.", "The dispersion's lines are in the reciprocal axes of the conventional cell, and run from Γ up to the wave that doubles the primitive cell. A point with * is interpolated, which is least sure for the lowest branches, and can make a real mode imaginary.", "The vibrations are calculated without spin–orbit coupling, which can shift them with such heavy atoms."], "values": {"has_imaginary_modes": false, "highest_frequency_cm-1": 252, "optical_frequencies_at_gamma_cm-1": [79, 79, 91, 94, 112, 112, 122, 122, 127, 144, 149, 149, 156, 156, 169, 176, 177, 177, 188, 188, 201, 208, 208, 214], "frequencies_at_zone_boundary_cm-1": {"M": [57, 61, 64, 67, 79, 88, 93, 107, 117, 119, 120, 129, 132, 144, 146, 160, 164, 165, 166, 171, 186, 192, 194, 199, 203, 206, 214], "A": [68, 83, 83, 86, 86, 98, 98, 98, 129, 129, 144, 152, 154, 154, 154, 164, 164, 167, 167, 167, 167, 172, 187, 187, 193, 193, 251], "L": [77, 77, 85, 85, 90, 92, 94, 103, 116, 134, 146, 147, 148, 153, 161, 162, 163, 163, 170, 173, 174, 176, 182, 184, 194, 194, 252]}, "dispersion_cm-1": {"(ζ, 0, 0)": {"ζ = 0": [0, 0, 0, 79, 79, 91, 94, 112, 112, 122, 122, 127, 144, 149, 149, 156, 156, 169, 176, 177, 177, 188, 188, 201, 208, 208, 214], "ζ = 1/4*": [32, 35, 56, 76, 79, 86, 90, 113, 114, 121, 121, 126, 142, 146, 148, 158, 160, 169, 170, 171, 182, 191, 191, 201, 205, 207, 214], "ζ = 1/2": [57, 61, 64, 67, 79, 88, 93, 107, 117, 119, 120, 129, 132, 144, 146, 160, 164, 165, 166, 171, 186, 192, 194, 199, 203, 206, 214]}, "(ζ, ζ, 0)": {"ζ = 0": [0, 0, 0, 79, 79, 91, 94, 112, 112, 122, 122, 127, 144, 149, 149, 156, 156, 169, 176, 177, 177, 188, 188, 201, 208, 208, 214], "ζ = 1/3*": [66, 66, 67, 73, 73, 74, 99, 115, 115, 119, 119, 131, 131, 137, 146, 163, 163, 164, 168, 168, 190, 190, 195, 198, 204, 204, 214], "ζ = 1/2": [57, 61, 64, 67, 79, 88, 93, 107, 117, 119, 120, 129, 132, 144, 146, 160, 164, 165, 166, 171, 186, 192, 194, 199, 203, 206, 214]}, "(0, 0, ζ)": {"ζ = 0": [0, 0, 0, 79, 79, 91, 94, 112, 112, 122, 122, 127, 144, 149, 149, 156, 156, 169, 176, 177, 177, 188, 188, 201, 208, 208, 214], "ζ = 1/4": [59, 59, 81, 81, 83, 83, 92, 101, 101, 121, 121, 140, 140, 143, 156, 160, 163, 163, 172, 172, 176, 186, 190, 190, 201, 201, 239], "ζ = 1/2": [68, 83, 83, 86, 86, 98, 98, 98, 129, 129, 144, 152, 154, 154, 154, 164, 164, 167, 167, 167, 167, 172, 187, 187, 193, 193, 251]}}, "density_of_states": {"bin_width_cm-1": 20, "percent_of_modes": [0, 1, 2, 10, 15, 7, 8, 17, 17, 16, 4, 1, 2]}, "mean_frequency_cm-1": 141, "mean_frequency_by_element_cm-1": {"Zr": 148, "Cu": 168, "Bi": 104}, "debye_temperature_of_the_mean_frequency_K": 270, "widest_gap_cm-1": 6, "branch_groups": [{"branches": 26, "range_cm-1": [0, 208], "kinetic_energy_percent": {"Zr": 68, "Bi": 23}}, {"branches": 1, "range_cm-1": [214, 252], "kinetic_energy_percent": {"Cu": 58, "Zr": 42}}], "zero_point_energy_meV_per_atom": 26.1, "vibrational_free_energy_meV_per_atom": {"50 K": 26, "100 K": 21, "200 K": 0, "298 K": -33, "600 K": -178, "1000 K": -430}, "vibrational_entropy_J_per_K_mol_atoms": {"50 K": 3.9, "100 K": 13.2, "200 K": 27.5, "298 K": 36.8, "600 K": 53.9, "1000 K": 66.5}, "isochoric_heat_capacity_J_per_K_mol_atoms": {"50 K": 8.6, "100 K": 17.8, "200 K": 22.8, "298 K": 23.9, "600 K": 24.7, "1000 K": 24.8}, "isochoric_specific_heat_at_298_K_J_per_g_K": 0.209, "mean_on_site_force_constant_N_per_m": {"Zr": 127, "Cu": 117, "Bi": 153}, "rms_displacement_along_one_axis_at_298_K_Å": {"Zr": 0.075, "Cu": 0.084, "Bi": 0.071}, "rms_displacement_along_one_axis_at_0_K_Å": {"Zr": 0.037, "Cu": 0.043, "Bi": 0.03}, "rms_displacement_by_axis_at_298_K_Å": {"Zr": {"c": 0.082, "perpendicular to c": 0.072}, "Cu": {"c": 0.077, "perpendicular to c": 0.087}, "Bi": {"c": 0.073, "perpendicular to c": 0.07}}}, "structure": {"cell": {"a": 7.82, "c": 3.814}, "sites": [["Zr", "3f", 0.3965, 0, 0], ["Zr", "3g", 0.7632, 0, 0.5], ["Cu", "1a", 0, 0, 0], ["Bi", "2d", "1/3", "2/3", 0.5]], "relaxed_in": "r²SCAN", "starting_structure": "a calculated one from the Materials Project"}, "ground_state": {"method": "r²SCAN", "program": "dft", "energy_above_hull_meV_per_atom": 0, "magnetic_order": "none"}, "notes_on_the_results": {"notes": ["The zone's boundary is listed only where a wave doubles the cell. The softest mode there has 53% of its kinetic energy on Zr, 36% on Bi and 11% on Cu, and moves the atoms mostly perpendicular to c. Cu moves furthest."]}, "run_times": {"this_property": ["r²SCAN single point (9 atoms, 768 k-points): 49 s on 4 vCPUs (AMD EPYC).", "r²SCAN single point, 39 runs: from 43 s (9 atoms, 768 k-points) to 7.8 min (36 atoms, 192 k-points) on 16 vCPUs (AMD EPYC), summing to 1.9 h.", "phonopy, phonon spectrum and thermal properties from given force constants (9 atoms): 2 s on 4 vCPUs (AMD EPYC).", "phonopy, phonon density of states from given force constants (9 atoms): 2 s on 4 vCPUs (AMD EPYC).", "phonopy, phonon dispersion from given force constants (9 atoms): 2 s on 4 vCPUs (AMD EPYC).", "Together these used 31 vCPU-hours."]}}